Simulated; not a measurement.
{"formula": "LiTlFe2I8", "space_group": "C2/m", "property": "magnetic ground state among collinear orders", "method": {"name": "r²SCAN+U+rVV10 (U = 2.5 eV on Fe)", "program": "dft", "known_error": "On oxides and halides with a U in our tests, it told rightly whether a magnet has a net moment or is an antiferromagnet in 158 of 184, missed measured ordered moments by 0.3 μB on average, and gave an order to 10 of 11 that really have none. Its competing phases and elements may have used any of our builds. Put on one zero, their energies agreed within 0.13 meV per atom in nine of ten, but about one magnetic run in fifty ended in another state."}, "notes": ["The moments are spins alone, and a site's is that within a sphere whose radius is about 0.4 of its atom's shortest bond.", "A label such as I1 counts that element's sites, in the structure's order.", "The values with spin–orbit coupling rest on a further run, with no atom moved and the spins started along c. All the others leave it out.", "In our tests on five chlorides and bromides, the gap in r²SCAN with a U was up to 1.5 eV too narrow.", "With spin–orbit coupling a gap in r²SCAN+U+rVV10 is usually too narrow, so it needn't be nearer the real one than the gap without."], "caution": "Some of these results are doubtful; see the notes after them.", "values": {"magnetic_order": "antiferromagnetic", "kind_of_order_is_decided_in_this_method": true, "net_moment_μB_per_formula_unit": 0.0, "site_moments_μB": {"Fe": [3.82, -3.82], "I1": [0.13, -0.13], "I2": [0.12, -0.12], "I3": [0.1, -0.1]}, "with_spin_orbit": {"sizes_of_spin_moments_μB": {"Fe": 3.8}}, "without_it_on_the_same_k_points": {"sizes_of_spin_moments_μB": {"Fe": 3.82}}, "list_of_orders": [{"order": "the ground state's order (spins opposed in all of the Fe–Fe pairs at 5.39 Å, none at 5.84 Å and half at 6.62 Å)", "energy_meV_per_magnetic_atom": -13.7}, {"order": "spins opposed in all of the Fe–Fe pairs at 5.39 Å, all at 5.84 Å and half at 6.62 Å", "energy_meV_per_magnetic_atom": -12.5}, {"order": "spins opposed in none of the Fe–Fe pairs at 5.39 Å, none at 5.84 Å and half at 6.62 Å", "energy_meV_per_magnetic_atom": -11.7}, {"order": "spins opposed in none of the Fe–Fe pairs at 5.39 Å, all at 5.84 Å and all at 6.62 Å", "energy_meV_per_magnetic_atom": -10.6}, {"order": "parallel spins", "energy_meV_per_magnetic_atom": 0}]}, "structure": {"cell": {"a": 11.682, "b": 8.274, "c": 9.837, "beta": 95.18}, "sites": [["Li", "2a", 0, 0, 0], ["Tl", "2c", 0, 0, 0.5], ["Fe", "4i", 0.3834, 0, 0.2241], ["I", "4i", 0.2492, 0, 0.0062], ["I", "4i", 0.2941, 0, 0.4505], ["I", "8j", -0.017, 0.2512, 0.7801]], "relaxed_in": "r²SCAN+U+rVV10 (U = 2.5 eV on Fe)", "starting_structure": "a calculated one from the Alexandria database"}, "ground_state": {"method": "r²SCAN+U+rVV10", "program": "dft", "energy_above_hull_meV_per_atom": 85}, "notes_on_the_results": {"notes": ["By their coarse meshes of k-points, the list's energies can be several meV off.", "Spins are opposed in all of the Fe–Fe pairs at 5.39 Å and in none at 5.85 Å. The spins form (1 1 −1) layers 1.8 to 3.9 Å apart, two up and two down.", "This is the lowest state found from 13 collinear starts. The list's distances and energies, per Fe, are from rougher runs with fewer k-points, on the structure relaxed from parallel spins. With the two compared states relaxed and with the full k-points, this state lies 14.1 meV per Fe below parallel spins. The list leaves out further states, from −10.4 up.", "In its magnetic order, a distortion shifts atoms by up to 0.01 Å, which is averaged out in the structure that is given.", "The ground state's band edges weren't searched for again with spin–orbit coupling, so its gap with that may be too wide."]}}